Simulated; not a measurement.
{"formula": "Na4Ag2AsP", "space_group": "Amm2", "property": "refractive index and optical absorption", "method": {"name": "r²SCAN by independent particles, moved to HSE06's gap, without excitons, local fields, phonons or spin–orbit coupling", "program": "dft", "known_error": "In our tests on 54 crystals with direct gaps over 1.2 eV, it missed the refractive index measured below the gap by 3% on average, while Abbe numbers were about a quarter too high, and absorption near the edge was often only half the measured."}, "notes": ["The onsets share the error of HSE06's gap. In our tests on 80 compounds of Cu or Ag, HSE06 missed the measured gap by 0.35 eV on average, and was usually too narrow.", "Coordinates of k are in the reciprocal axes of the conventional cell."], "values": {"refractive_index_at_long_wavelengths": 3.03, "electronic_permittivity": 9.21, "refractive_index_at_589_nm": 3.25, "refractive_index_at_589_nm_by_polarisation": {"along a": 3.19, "along b": 3.05, "along c": 4.15}, "birefringence_at_long_wavelengths": 0.766, "birefringence_at_589_nm": 1.099, "abbe_number": null, "onset_of_direct_absorption_at_1_per_μm_eV": 1.59, "onset_above_band_gap_eV": 0.33, "onset_of_direct_absorption_at_10_per_μm_eV": 1.75, "direct_absorption_at_589_nm_per_μm": 29, "efficiency_of_an_ideal_solar_cell_0.5_μm_thick_by_direct_absorption_percent": 26.7}, "structure": {"cell": {"a": 5.578, "b": 8.704, "c": 7.273}, "sites": [["Na", "4d", 0, 0.1753, 0], ["Na", "4e", 0.5, 0.1766, 0.2859], ["Ag", "4c", 0.2507, 0, 0.6519], ["As", "2a", 0, 0, 0.3606], ["P", "2b", 0.5, 0, 0.9274]], "relaxed_in": "r²SCAN", "starting_structure": "a calculated one from the Open Quantum Materials Database"}, "ground_state": {"method": "r²SCAN", "program": "dft", "energy_above_hull_meV_per_atom": 1, "magnetic_order": "none"}, "notes_on_the_results": {"notes": ["Every transition is moved up by 0.24 eV, which makes the least direct gap 1.28 eV, as in HSE06. That is also its band gap, to within 0.02 eV.", "The transition across r²SCAN's least direct gap, at the zone-boundary point k = (0, 1, 0), is weak: its Kane energy 2|p|²/m is 0.82 eV, as a mean over polarisations (0.00 along a, 2.5 along b and 0.00 along c). The first transition at that point whose mean Kane energy is 1 eV or more lies 0.42 eV higher.", "Direct absorption that is under 1 per μm, but can still matter in a thick piece, begins at the least direct gap of 1.28 eV.", "Some polarisation reaches 1 per μm at 1.31 eV, and at 1.95 eV all of them do, a spread of 0.64 eV. By axis, it is first reached at 1.61 eV along a, 1.31 eV along b and 1.95 eV along c.", "Up to 8 eV, the mean ε₂, smoothed by 0.1 eV, has peaks of 9.8 at 2.0 eV and 14 at 3.3 eV.", "Light of 589 nm lies above the direct gap, so the index there is the real part of a complex one, which we haven't tested and which can change fast with the wavelength. The mean index doesn't rise from 656 nm to 486, where it is 4.04 and 3.53, so it has no Abbe number.", "Sunlight (AM1.5G) offers 37.1 mA/cm² above the band gap of 1.26 eV, of which a film 500 nm thick on a mirror, with no reflection at its front, absorbs 30.3. With only the radiative loss of a perfect absorber with that gap, a film's efficiency would be 26.7%.", "The remaining notes are on the crystal's structure and ground state.", "At its size, the gap in r²SCAN is typically 20 to 40% too narrow, by our tests, and can be under half the real one."]}, "run_times": {"this_property": ["HSE06 single point with band energies (8 atoms, 105 k-points, bands at 4 k-points): 21 s on 16 vCPUs (AMD EPYC).", "r²SCAN single point with independent-particle optics (8 atoms, 96 k-points, 24-point k-mesh for the optics, 81 bands, k·p interpolation between the k-points): 47 s on 4 vCPUs (AMD EPYC).", "r²SCAN single point with independent-particle optics (8 atoms, 96 k-points, 1 k-point for the optics, 13 empty bands): 25 s on 4 vCPUs (Intel Xeon).", "Together these used 10 vCPU-minutes."]}}